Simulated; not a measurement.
{"formula": "NiCu15", "space_group": "P-6m2", "property": "optical response and colour of a metal", "method": {"name": "r²SCAN", "program": "dft", "known_error": "In our tests on 21 metals, its reflectance near 633 nm missed the measured one by 4 percentage points in the median, but by 19 to 28 in copper, TiN and AuAl₂, and in an earlier test by 38 in VN."}, "notes": ["The spectrum is that of independent particles, without local fields or spin–orbit coupling. The free electrons' damping isn't calculated, but taken as 0.1 eV. The transitions between bands are smeared by 0.1 eV, and their lifetimes, which would smooth peaks and dips, are left out.", "A reflectance is a flat surface's at normal incidence, and the colour is that of its mirror reflection in daylight. They and ε are means over polarisations. The film is free-standing and has that mean ε, and the sunlight is AM1.5G. The sphere is far smaller than the wavelength, and a value for a range is a mean over photon energy.", "r²SCAN puts the filled d bands of Cu too high, so any transitions from them begin too low, in a true metal by some tenths of an eV.", "The lowest plasmon is taken as the first energy at which ε₁ rises through zero with an ε₂ under 2, or under 5 if that zero is sharp."], "structure": {"cell": {"a": 5.042, "c": 8.27}, "sites": [["Ni", "1a", 0, 0, 0], ["Cu", "1b", 0, 0, 0.5], ["Cu", "2h", "1/3", "2/3", 0.2501], ["Cu", "3j", 0.5, 0.5, 0], ["Cu", "3k", 0.5003, 0.4997, 0.5], ["Cu", "6n", 0.8341, 0.1659, 0.2489]], "relaxed_in": "r²SCAN", "starting_structure": "a calculated one from the Alexandria database"}, "values": {"unscreened_plasma_energy_of_free_electrons_eV": 6.57, "least_unscreened_plasma_energy_over_polarisations_eV": 6.05, "polarisation_of_plasmon_and_onset": "along c", "lowest_plasmon_eV": null, "interband_onset_eV": null, "reflectance_percent": {"450 nm": 61, "550 nm": 66, "633 nm": 69, "650 nm": 69}, "permittivity_at_633_nm": {"ε1": -12, "ε2": 14}, "interband_ε2": {"0.5 eV": 59, "0.75 eV": 22, "1 eV": 18, "1.25 eV": 13, "1.5 eV": 11, "2 eV": 13, "3 eV": 8.4, "5 eV": 6.4}, "plasmonic_quality_−ε1/ε2_at_633_nm": 0.87, "colour_CIELAB": {"L*": 85, "a*": 1, "b*": 5, "C*": 5}, "sunlight_absorbed_by_an_opaque_piece_percent": 24, "daylight_through_a_10_nm_film_percent": 30, "width_of_hyperbolic_range_eV": 0.0, "absorption_of_a_small_sphere_in_water_um2_per_um3": {"400 to 700 nm": 21, "700 to 1350 nm": 3.4}, "mean_interband_ε2_from_800_to_2500_nm": 20}, "ground_state": {"method": "r²SCAN", "program": "dft", "energy_above_hull_meV_per_atom": 16, "magnetic_order": "none"}, "notes_on_the_results": {"notes": ["The free electrons' plasma energy is 6.57 eV (6.0 across c and 7.5 along c). The plasmon is given for light polarised along c, where the crystal conducts best. That polarisation's ε₁ first rises through zero at 4.61 eV, but with an ε₂ of 4.7 that is too damped to count as a plasmon. With such a loss a zero counts only if its width is under a fifth of its energy, and this one's width is 2.79 eV. That polarisation has no plasmon up to 23 eV.", "Up to 8 eV, the mean ε₂ of the transitions between bands has local peaks of 14 at 1.8 eV and 6.4 at 5.1 eV. For light polarised along c, the ε₂ of the transitions between bands is already over 1 at 0.3 eV, the lowest energy that is looked at, so no onset is given.", "Between 0.5 and 5 eV, a small sphere of it in water absorbs with its most prominent peak at 4.32 eV, where its cross-section for each volume is 90 μm² per μm³ and ε is −2.5 + 4.6i for the polarisation that absorbs most. The sphere's plasmon needs ε₁ near −3.5 and a small ε₂.", "From 4.61 eV to 4.82 eV, ε₁ is negative for one polarisation and positive for another. But to count as hyperbolic it has to be larger in size than ε₂ in both, and no such range is 0.05 eV wide. Within that stretch it comes nearest at 4.74 eV, where ε is −0.63 + 4.0i across c and 0.79 + 4.8i along c."]}, "run_times": {"this_property": ["r²SCAN single point with independent-particle optics (16 atoms, 486 k-points, 218 bands, k·p interpolation between the k-points): 7.8 min on 4 vCPUs (Intel Xeon)."]}}